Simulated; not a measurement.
{"formula": "NiPdO3", "space_group": "C2/c", "property": "band gap and magnetic moments under pressure", "method": {"name": "r²SCAN+U (U = 2.4 eV on Ni), from cells of slightly less and more volume with the shape and atoms relaxed, at 0 K", "program": "dft", "known_error": "In our tests of r²SCAN on nine mostly stiff crystals without moments, the gap's dE/d ln V was on average 1.0 eV from the measured one and its dE/dP 7 meV per GPa, though a soft crystal's error per GPa can be many times that, and those tests say nothing of a magnet's slopes."}, "notes": ["The remaining notes are on the crystal's structure and ground state.", "In our tests on oxides of divalent Mn or Ni, the gap in r²SCAN with a U was mostly too narrow, by up to 1.8 eV.", "r²SCAN+U can choose the wrong magnetic order, or give one to a crystal that really has none."], "caution": "Some of these results are doubtful; see the notes after them.", "structure": {"cell": {"a": 9.799, "b": 8.723, "c": 5.277, "beta": 94.16}, "sites": [["Ni", "8f", 0.19, 0.0986, 0.2922], ["Pd", "4e", 0, 0.4116, 0.25], ["Pd", "4e", 0, 0.7672, 0.25], ["O", "8f", 0.1057, 0.2539, 0.0851], ["O", "8f", 0.1077, 0.4152, 0.5942], ["O", "8f", 0.134, 0.0889, 0.6284]], "relaxed_in": "r²SCAN+U (U = 2.4 eV on Ni)", "starting_structure": "a calculated one from the Alexandria database"}, "values": {"gap_slope_with_pressure_meV_per_GPa": 0.8, "gap_slope_with_log_volume_eV": -0.12, "least_direct_gap_slope_with_log_volume_eV": 0.27, "log_moment_slope_with_log_volume": 0.1, "hydrostatic_bulk_modulus_GPa": 145}, "ground_state": {"method": "r²SCAN+U", "program": "dft", "energy_above_hull_meV_per_atom": 151, "band_gap_eV": 0.65, "magnetic_order": "antiferromagnetic"}, "notes_on_the_results": {"notes": ["With 2% less and more volume (steps of 0.02 in ln V), and the shape and atoms relaxed, in the same magnetic order, the pressure changes by +3.03 and −2.77 GPa, which is a bulk modulus of 145 GPa. Each 1% of volume changes a by 0.44%, b by 0.40% and c by 0.20%, and the angles too.", "The r²SCAN+U gap changes by +6 meV when squeezed and by +1 meV when stretched, so dE/d ln V is −0.12 eV and dE/dP is 0.8 meV per GPa. The two sides differ, so that slope is rough.", "The least direct gap changes by −2 meV when squeezed and by +9 meV when stretched, so its dE/d ln V is 0.27 eV and its dE/dP is −1.9 meV per GPa. The two sides differ, so that slope is rough.", "The integral of the spin density's size, which is 0.39 μB per atom, changes by −0.21% when squeezed and by +0.18% when stretched, so d ln m/d ln V is 0.10.", "In this method a strain lowers the structure's energy, so it is mechanically unstable, and these results are for it with its symmetry kept.", "A slope of under 1 eV in the volume is within the method's error, so even its sign is unsure.", "The remaining notes are on the crystal's structure and ground state.", "The crystal lies 151 meV per atom above another structure of this formula, one built by analogy with a form of NiVO₃, in space group R-3."]}, "run_times": {"this_property": ["r²SCAN+U relaxation in a fixed cell, 7 runs (20 atoms, 180 k-points, spin-polarised): from 67 s (2 steps) to 3.7 min (5 steps) on 16 vCPUs, summing to 14 min.", "r²SCAN+U single point with band energies, 3 runs (20 atoms, 180 k-points, bands at 98 k-points, spin-polarised): 31 to 59 s each on 16 vCPUs, summing to 2.2 min.", "Together these used 4.4 vCPU-hours."]}}